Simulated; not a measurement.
{"formula": "C8H24N2O4S", "space_group": "P4_2/nmc", "property": "spin–orbit splittings at the band edges", "method": {"name": "r²SCAN with spin–orbit coupling", "program": "dft", "known_error": "In our tests on 11 semiconductors with no atom heavier than tellurium, r²SCAN's split-off energies were typically 5% under the measured ones (in Carrier and Wei, arXiv:cond-mat/0403409), while its gaps are usually too narrow, and its spin splittings have had only one test against measurement (Sakano et al., arXiv:1205.3005)."}, "notes": ["The bands, and so the gap, were made self-consistent with spin–orbit coupling, with no atom moved.", "The crystal has an inversion, which with time reversal keeps every level twofold, so no band's spins are split.", "The remaining notes are on the crystal's structure and ground state.", "In a crystal of molecules, the gap in r²SCAN+rVV10 was typically 35 to 45% narrower than by G₀W₀ in our tests."], "structure": {"origin_choice": 2, "cell": {"a": 7.384, "c": 10.864}, "sites": [["C", "8g", 0.25, 0.0851, 0.6396], ["C", "8g", 0.25, 0.085, 0.9803], ["H", "8g", 0.25, 0.5321, 0.5787], ["H", "8g", 0.25, 0.5339, 0.0396], ["H", "16h", 0.0894, 0.1281, 0.1963], ["H", "16h", 0.0915, 0.1286, 0.4235], ["O", "8g", 0.25, 0.5855, 0.329], ["N", "4d", 0.25, 0.25, 0.0601], ["S", "2a", 0.75, 0.25, 0.75]], "relaxed_in": "r²SCAN+rVV10", "starting_structure": "a measured one from the Crystallography Open Database"}, "values": {"r²SCAN_gap_without_the_coupling_eV": 4.72, "r²SCAN_gap_with_the_coupling_eV": 4.72, "valence_top_at": "Γ", "conduction_bottom_at": "Γ", "valence_spin_splitting_meV": 0, "valence_spin_splitting_coefficient_α_eV_Å": 0, "conduction_spin_splitting_meV": 0, "conduction_spin_splitting_coefficient_α_eV_Å": 0}, "ground_state": {"method": "r²SCAN+rVV10", "program": "dft", "energy_above_hull_meV_per_atom": 127, "magnetic_order": "none"}, "notes_on_the_results": {"notes": ["Without the coupling, neither edge is a threefold level that lies clear of the other bands, so no split-off energy is given.", "The remaining notes are on the crystal's structure and ground state.", "Its volume ends 5% smaller than in the measured structure from which it began. The calculation leaves out thermal and zero-point expansion."]}, "run_times": {"this_property": ["r²SCAN single point, 2 runs (78 atoms): 5 s (3×3×3 k-mesh) and 7 s (64 k-points) on 16 vCPUs (AMD EPYC).", "r²SCAN single point with band energies, 2 runs (78 atoms, 3×3×3 k-mesh): 8 s (bands at 6 k-points) and 10 s (bands at 29 k-points) on 16 vCPUs (AMD EPYC).", "r²SCAN+SOC single point with band energies (78 atoms, 3×3×3 k-mesh, with a search for the band edges over many further k-points): 20 s on 16 vCPUs (AMD EPYC).", "Together these used 13 vCPU-minutes."]}}